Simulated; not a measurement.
{"material": "amorphous SiO₂/largely crystalline HfO₂ with an oxide layer of 50% Gd and 50% Zr", "family": "dipole layers between amorphous silica and largely crystalline hafnia", "design": {"dopant": "Gd", "codopant": "Zr", "share": 50}, "added_cations_1e14_per_cm2": {"Gd": 3.63, "Zr": 3.63}, "method": "Learned potentials made this structure. NEP89 quenched the two films, and PET-MAD relaxed them, and then, with every mass set to 25 u, melted the middle of the stack at 5000 K, held it at 3200 K for 4.5 ps, cooled it to 1400 K in 9 ps and then to 100 K, and relaxed it. r²SCAN in VASP at 420 eV (PAW, Γ point, dipole correction) then relaxed it for up to 12 steps, towards 0.12 eV/Å. Atoms tagged 0 stayed where the potentials put them, and those tagged 2 moved as one body. A threshold shift is the vacuum step of a blank, which is the same stack with a layer of HfO₂, less this stack's. The learned potential is poor for open 4f shells, so it melted Y in place of Gd, and only the DFT relaxation tells the two apart. There Gd is trivalent, with its 4f electrons held in the core, so their levels are left out of the gap. Our DFT code has no PAW file of Eu, Gd or Yb with 4f in the core, so VASP calculated these cells. The undoped ones are our DFT code's.", "check_against_measurements": "This method missed its check: for six elements, differences between mean shifts were 0.32 V off, where 0.25 was allowed and predicting no change gives 0.44. That supports a large change's direction, and not its size. The other quantities are unchecked. Measured with Gd alone, in other stacks: about −0.35 V from a cap of unknown dose, though +0.11 V without the gate's silicon overlayer (Caraveo-Frescas et al., Applied Physics Letters, 2012). No measured shift was compared for Zr.", "limits": "There is no silicon channel, gate metal or fixed charge, and the layer was put at the interface by hand. The potentials have no explicit long-range electrostatics. PET-MAD's energies favour large dipoles more than r²SCAN's do, so it probably exaggerates differences between layers. The slab's free faces can set its gap. The melt's height is fixed by an assumed volume for each oxide, which the added thickness mostly repeats.", "note": "This is one small glass. Its step scatters from glass to glass by 0.6 to 1.2 V, depending on the layer, so only the mean of many is a prediction. A state's shares are of its weight inside VASP's PAW spheres, and another division would give other shares.", "zero_of_the_shifts": "The blank only adds HfO₂ to HfO₂, which should shift nothing, yet its vacuum step lies 0.26 ± 0.05 V from that of the stack with no layer, for an unknown cause. So the zero of these shifts is unsure by about that much, and those from the blank were mostly more negative than the measured ones. This layer's mean shift is negative from the blank and positive from the stack with no layer, so the calculation doesn't show which way it moves a threshold.", "threshold_shift_of_all_cells_V": {"mean": -0.202, "standard_error": 0.063, "cells": 128, "mean_from_the_stack_with_no_layer": 0.063}, "r2SCAN": {"vacuum_step_hafnia_less_silica_eV": -0.87, "slab_gap_eV": 3.648, "highest_filled_state_shares": {"Si": 0.0, "O": 0.93, "Hf": 0.07, "Zr": 0.0, "Gd": 0.0}, "lowest_empty_state_shares": {"Si": 0.01, "O": 0.13, "Hf": 0.1, "Zr": 0.75, "Gd": 0.01}, "threshold_shift_V": -1.272, "largest_force_left_eV_per_angstrom": 0.103, "dopants": {"Gd": {"effective_coordination_number": 4.72, "oxygen_bond_angstrom": 2.266, "share_of_its_oxygens_on_Si": 0.41, "share_of_its_oxygens_on_Hf": 0.53}, "Zr": {"effective_coordination_number": 4.83, "oxygen_bond_angstrom": 2.089, "share_of_its_oxygens_on_Si": 0.37, "share_of_its_oxygens_on_Hf": 0.74}}, "Si_O_Si_bridges": 41, "oxygens_on_one_Si": 14, "O_O_bonds": 0}, "structure_from_the_learned_potentials": {"cell_angstrom": [10.5, 10.5, 29.0], "elements": "Si Si O O O Si O Si Si O O Si O O Si O O O O O O Si O O Si Si Si Si O O O Si O O O O Si O Si O O O O O Si O O O Si O O Si O Si O O Si O O O Si O Si O O O O O Si O Si O Hf O Hf O O O O O O O O O Hf Hf Hf Hf O O O O O O O Hf Hf Hf O O O O O Hf Hf O O O O Hf O Hf O O O Hf O Hf Hf O Hf O O Hf O O O O Hf Hf Hf O Hf O O O O O Hf O Hf O O O O O O O Zr O O Gd Gd O O Gd O Zr Zr O Zr O O O O Gd", "tags": "1101001110111000010010110100001001100010000000110111110001011111001110111111111111212121212221121122212222212222121221221212122121211121211112221111111111111111111111", "positions_angstrom": [[6.828, 2.111, 14.421], [5.717, 7.543, 9.45], [6.332, 1.3, 5.066], [4.034, 3.966, 12.58], [5.314, 8.679, 8.274], [4.929, 1.329, 5.92], [4.933, 1.683, 11.585], [7.734, 3.622, 10.366], [9.688, 8.279, 12.633], [9.841, 3.925, 6.793], [6.188, 3.932, 10.77], [7.382, 6.811, 13.842], [1.017, 3.579, 11.373], [1.359, 10.039, 5.313], [8.41, 9.022, 7.26], [3.289, 8.158, 5.493], [5.456, 6.79, 6.289], [8.871, 4.232, 11.402], [3.045, 9.826, 7.506], [9.927, 9.384, 6.831], [1.865, 8.406, 14.837], [8.284, 3.799, 7.255], [2.904, 2.435, 9.978], [6.217, 8.316, 10.738], [10.483, 0.13, 5.958], [10.119, 3.507, 12.164], [7.74, 1.018, 5.84], [6.879, 6.454, 6.984], [4.402, 2.863, 6.0], [0.426, 1.409, 6.828], [2.603, 6.278, 13.205], [3.821, 6.833, 6.272], [3.861, 0.31, 5.23], [8.051, 10.207, 11.392], [0.044, 4.102, 13.599], [8.003, 7.577, 6.655], [0.567, 2.962, 7.219], [3.082, 6.84, 7.75], [1.679, 3.507, 9.901], [7.867, 2.301, 6.827], [8.279, 9.181, 8.852], [9.19, 0.723, 5.087], [6.716, 6.516, 8.603], [3.444, 5.372, 5.646], [4.472, 10.071, 8.279], [1.948, 3.514, 6.645], [9.766, 1.9, 12.309], [4.193, 0.051, 9.81], [2.856, 9.693, 5.875], [8.158, 8.071, 13.191], [7.926, 2.015, 10.457], [3.406, 5.768, 8.923], [1.273, 5.771, 15.243], [8.998, 1.061, 11.162], [8.104, 3.951, 8.847], [0.556, 2.949, 8.837], [3.469, 4.04, 6.595], [4.434, 6.56, 9.893], [7.447, 10.14, 6.622], [6.401, 6.081, 12.802], [5.38, 3.234, 12.025], [2.61, 0.494, 11.882], [1.455, 6.994, 14.144], [0.121, 7.107, 13.238], [3.98, 4.497, 8.1], [5.157, 0.792, 7.453], [2.147, 5.06, 9.672], [9.984, 0.217, 10.159], [3.536, 1.18, 10.8], [7.414, 4.981, 6.559], [8.997, 9.389, 10.246], [9.608, 8.108, 10.992], [7.33, 5.396, 20.138], [0.581, 0.367, 15.785], [7.474, 1.708, 19.622], [8.276, 2.674, 14.98], [0.341, 9.788, 18.314], [6.528, 3.084, 13.136], [8.443, 1.937, 17.79], [5.287, 5.408, 20.082], [7.554, 3.76, 19.085], [9.429, 2.427, 20.273], [2.288, 9.472, 23.925], [3.498, 5.41, 18.318], [2.286, 2.787, 22.4], [4.86, 3.91, 16.578], [5.785, 8.036, 22.405], [7.55, 8.871, 19.382], [4.036, 6.633, 21.919], [5.711, 2.625, 20.368], [9.287, 9.468, 23.93], [7.535, 9.155, 22.113], [2.285, 1.411, 23.872], [9.351, 5.262, 20.05], [3.872, 8.742, 18.34], [4.038, 0.122, 23.497], [1.676, 1.905, 16.492], [9.616, 3.646, 18.573], [2.286, 6.662, 23.875], [0.536, 9.155, 22.11], [0.539, 6.634, 21.918], [9.317, 7.971, 20.25], [0.536, 3.905, 22.107], [5.786, 2.788, 22.4], [7.537, 0.121, 23.498], [2.284, 4.22, 23.926], [7.534, 6.635, 21.919], [4.195, 5.175, 14.987], [4.035, 1.384, 21.916], [7.536, 5.371, 23.498], [0.538, 1.383, 21.914], [9.286, 2.787, 22.399], [6.125, 5.319, 17.001], [5.787, 4.216, 23.929], [8.788, 0.016, 19.599], [4.036, 5.371, 23.501], [7.537, 1.383, 21.915], [1.736, 5.261, 17.255], [0.537, 5.371, 23.498], [9.286, 6.658, 23.873], [0.45, 0.702, 19.819], [4.036, 3.906, 22.112], [2.233, 7.472, 20.277], [9.286, 8.037, 22.404], [2.423, 2.976, 20.344], [4.039, 9.158, 22.108], [9.286, 1.407, 23.868], [8.419, 5.94, 14.732], [2.287, 8.038, 22.403], [4.089, 3.73, 19.771], [0.537, 0.122, 23.496], [7.956, 8.766, 17.366], [4.105, 7.11, 19.644], [8.966, 5.193, 17.102], [5.786, 9.465, 23.934], [4.576, 8.576, 13.287], [9.287, 4.218, 23.927], [3.042, 0.519, 17.073], [9.386, 4.236, 15.283], [2.061, 2.197, 14.391], [0.324, 6.668, 19.783], [5.787, 1.406, 23.867], [7.537, 3.906, 22.11], [5.783, 6.657, 23.875], [4.396, 2.605, 18.139], [0.619, 1.953, 18.297], [2.42, 0.2, 19.837], [10.248, 9.706, 13.022], [4.654, 6.694, 13.579], [6.353, 7.286, 15.033], [6.202, 0.102, 19.121], [1.53, 0.066, 13.675], [1.911, 9.019, 17.104], [6.799, 0.586, 13.96], [5.708, 2.524, 15.53], [9.226, 0.098, 17.083], [1.079, 7.088, 17.814], [7.516, 6.635, 16.779], [2.603, 4.155, 14.078], [0.312, 3.608, 16.552], [4.072, 0.298, 18.828], [7.373, 6.837, 18.8], [0.862, 4.773, 18.911], [5.766, 8.13, 20.299], [2.794, 3.69, 16.253], [5.955, 9.873, 12.285]]}, "structure_after_r2SCAN": {"cell_angstrom": [10.5, 10.5, 29.0], "elements": "Si Si O O O Si O Si Si O O Si O O Si O O O O O O Si O O Si Si Si Si O O O Si O O O O Si O Si O O O O O Si O O O Si O O Si O Si O O Si O O O Si O Si O O O O O Si O Si O Hf O Hf O O O O O O O O O Hf Hf Hf Hf O O O O O O O Hf Hf Hf O O O O O Hf Hf O O O O Hf O Hf O O O Hf O Hf Hf O Hf O O Hf O O O O Hf Hf Hf O Hf O O O O O Hf O Hf O O O O O O O Zr O O Gd Gd O O Gd O Zr Zr O Zr O O O O Gd", "tags": "1101001110111000010010110100001001100010000000110111110001011111001110111111111111212121212221121122212222212222121221221212122121211121211112221111111111111111111111", "positions_angstrom": [[6.778, 2.032, 14.431], [5.713, 7.531, 9.446], [6.332, 1.3, 5.066], [4.044, 3.906, 12.632], [5.314, 8.679, 8.274], [4.929, 1.329, 5.92], [4.944, 1.675, 11.565], [7.729, 3.585, 10.358], [9.662, 8.143, 12.653], [9.841, 3.925, 6.793], [6.188, 3.908, 10.78], [7.334, 6.69, 13.865], [0.988, 3.512, 11.38], [1.359, 10.039, 5.313], [8.41, 9.022, 7.26], [3.289, 8.158, 5.493], [5.456, 6.79, 6.289], [8.866, 4.178, 11.401], [3.045, 9.826, 7.506], [9.927, 9.384, 6.831], [1.816, 8.155, 14.89], [8.284, 3.799, 7.255], [2.881, 2.398, 10.0], [6.233, 8.279, 10.738], [10.483, 0.13, 5.958], [10.09, 3.423, 12.173], [7.74, 1.018, 5.84], [6.879, 6.454, 6.984], [4.402, 2.863, 6.0], [0.426, 1.409, 6.828], [2.534, 6.075, 13.242], [3.821, 6.833, 6.272], [3.861, 0.31, 5.23], [7.993, 10.156, 11.422], [0.01, 3.964, 13.626], [8.003, 7.577, 6.655], [0.567, 2.962, 7.219], [3.082, 6.84, 7.75], [1.665, 3.482, 9.92], [7.867, 2.301, 6.827], [8.279, 9.181, 8.852], [9.19, 0.723, 5.087], [6.716, 6.516, 8.603], [3.444, 5.372, 5.646], [4.472, 10.071, 8.279], [1.948, 3.514, 6.645], [9.703, 1.831, 12.312], [4.205, 0.038, 9.808], [2.856, 9.693, 5.875], [8.15, 7.945, 13.254], [7.913, 1.973, 10.417], [3.395, 5.762, 8.929], [1.163, 5.556, 15.273], [8.943, 1.001, 11.165], [8.104, 3.951, 8.847], [0.556, 2.949, 8.837], [3.469, 4.04, 6.595], [4.428, 6.555, 9.885], [7.447, 10.14, 6.622], [6.328, 6.005, 12.81], [5.392, 3.21, 12.041], [2.707, 0.401, 11.913], [1.374, 6.772, 14.171], [0.069, 6.929, 13.227], [3.98, 4.497, 8.1], [5.157, 0.792, 7.453], [2.152, 5.03, 9.688], [9.951, 0.133, 10.207], [3.55, 1.159, 10.809], [7.414, 4.981, 6.559], [8.938, 9.32, 10.285], [9.525, 8.014, 11.01], [7.239, 5.164, 20.145], [0.605, 0.124, 15.833], [7.374, 1.472, 19.637], [8.232, 2.551, 15.01], [0.248, 9.535, 18.372], [6.547, 3.02, 13.14], [8.334, 1.723, 17.815], [5.21, 5.159, 20.099], [7.448, 3.517, 19.115], [9.332, 2.186, 20.281], [2.187, 9.194, 23.923], [3.394, 5.193, 18.355], [2.185, 2.51, 22.397], [4.773, 3.768, 16.632], [5.685, 7.759, 22.403], [7.46, 8.636, 19.422], [3.936, 6.355, 21.917], [5.592, 2.349, 20.374], [9.187, 9.19, 23.928], [7.435, 8.877, 22.11], [2.185, 1.134, 23.87], [9.245, 5.021, 20.038], [3.814, 8.523, 18.423], [3.938, -0.156, 23.495], [1.613, 1.7, 16.535], [9.502, 3.406, 18.589], [2.186, 6.384, 23.873], [0.436, 8.877, 22.107], [0.438, 6.356, 21.916], [9.226, 7.718, 20.267], [0.435, 3.627, 22.105], [5.686, 2.51, 22.398], [7.437, -0.157, 23.496], [2.183, 3.942, 23.924], [7.434, 6.357, 21.917], [4.085, 5.062, 15.073], [3.934, 1.106, 21.914], [7.436, 5.094, 23.496], [0.438, 1.105, 21.912], [9.186, 2.51, 22.397], [6.034, 5.177, 17.02], [5.687, 3.938, 23.926], [8.692, -0.211, 19.606], [3.935, 5.094, 23.498], [7.437, 1.106, 21.913], [1.629, 5.036, 17.292], [0.436, 5.093, 23.495], [9.186, 6.38, 23.87], [0.348, 0.462, 19.834], [3.936, 3.628, 22.109], [2.141, 7.21, 20.285], [9.186, 7.76, 22.401], [2.344, 2.694, 20.34], [3.939, 8.88, 22.106], [9.186, 1.13, 23.866], [8.347, 5.771, 14.743], [2.187, 7.76, 22.4], [3.999, 3.502, 19.796], [0.437, -0.156, 23.493], [7.873, 8.549, 17.409], [4.019, 6.86, 19.677], [8.888, 4.981, 17.12], [5.685, 9.188, 23.932], [4.433, 8.446, 13.3], [9.186, 3.94, 23.924], [2.985, 0.361, 17.18], [9.358, 4.098, 15.309], [2.021, 2.003, 14.43], [0.228, 6.411, 19.799], [5.687, 1.128, 23.865], [7.436, 3.628, 22.107], [5.683, 6.379, 23.872], [4.35, 2.454, 18.148], [0.488, 1.683, 18.282], [2.294, -0.084, 19.878], [10.29, 9.547, 13.035], [4.585, 6.556, 13.643], [6.293, 7.161, 15.049], [6.122, -0.15, 19.169], [1.64, -0.188, 13.725], [1.863, 8.807, 17.181], [6.689, 0.511, 13.954], [5.629, 2.456, 15.506], [9.159, -0.119, 17.087], [0.969, 6.839, 17.845], [7.452, 6.463, 16.809], [2.557, 3.973, 14.13], [0.24, 3.39, 16.576], [3.988, 0.084, 18.938], [7.282, 6.617, 18.824], [0.768, 4.52, 18.934], [5.683, 7.869, 20.326], [2.722, 3.496, 16.283], [5.802, 9.826, 12.284]]}, "run_times": ["melt and quench of 2 cells with the learned potential PET-MAD, 64 runs (166 atoms): 2,068 to 4,930 s each on 4 vCPUs (AMD EPYC, Intel Xeon).", "r²SCAN relaxation in VASP, 128 runs (166 atoms): 1,004 to 11,550 s each on 16 vCPUs (AMD EPYC, Intel Xeon).", "HSE06 single point in VASP, 4 runs (166 atoms): 1,607 to 2,056 s each on 16 vCPUs (AMD EPYC, Intel Xeon)."]}